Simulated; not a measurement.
{"formula": "Ta2AlC", "space_group": "R3m", "property": "orbital make-up of the electronic states", "method": {"name": "r²SCAN, with Löwdin's projections of the states", "program": "our DFT code", "known_error": "In our tests on 61 crystals, our DFT code and VASP agreed within 0.05 eV on a centre and 1 point on a share nine times in ten, but another choice of orbitals often changes a share by 10 to 60% of itself, and typically moves a centre by 0.1 eV, or by 0.3 for an early metal's d and 0.7 for a metal's p."}, "notes": ["Our DFT code projects the states on free atoms' orbitals, made orthogonal by Löwdin's method, and our own script averages over energy, so counts and shares are approximate.", "A shell's centre is the mean energy of the middle 80% of its filled states, over all its element's atoms, and its marks are the means around their 10% and 90% points. Its count includes its share of the bonds, so a formally empty shell has one too.", "Energies are from the Fermi level, and states are counted down to −17 eV. A shell may have gaps between its marks, so its centre is a mean and needn't be a level. Weight in a distant band can pull a mark far out, and the centre too.", "Densities of states are of both spins, and are converged to about 5%, except beside narrow peaks and in dips. Those at the Fermi level are averaged over about 0.1 eV, so beside a steep edge they take in its tail.", "The rest of the states lies in shells that aren't named, such as most elements' outer s, or in no orbital, as between the atoms. Most metals' empty p shells aren't projected on, so their neighbours' counts and shares take in part of that weight.", "These states are calculated without spin–orbit coupling, which would split Ta 5d."], "caution": "The crystal's structure or ground state is in some doubt; see the notes after the results.", "values": {"filled_shells": {"Ta 5d": {"electrons_per_atom": 4.0, "centre_eV": -3.58, "lower_mark_eV": -8.4, "upper_mark_eV": -0.9}, "Al 3p": {"electrons_per_atom": 2.2, "centre_eV": -3.56, "lower_mark_eV": -7.4, "upper_mark_eV": -1.6}, "C 2p": {"electrons_per_atom": 3.2, "centre_eV": -5.31, "lower_mark_eV": -7.2, "upper_mark_eV": -3.4}}, "states_at_the_fermi_level_per_eV_per_atom": 0.31, "mean_states_per_eV_per_atom_in_ranges_from_the_fermi_level": {"−1.5 to 0 eV": 0.29, "−0.3 to 0 eV": 0.27, "0 to 0.3 eV": 0.35, "0 to 1.5 eV": 0.5}, "shares_at_the_fermi_level_percent": {"Ta 5d": 84, "Al 3p": 6, "C 2p": 6, "the rest": 4}, "states_at_the_fermi_level_per_eV_per_atom_of_its_element": {"Ta 5d": 0.52, "Al 3p": 0.08, "C 2p": 0.069}}, "structure": {"cell": {"a": 3.068, "c": 21.017}, "sites": [["Ta", "3a", 0, 0, 0], ["Ta", "3a", 0, 0, 0.2131], ["Al", "3a", 0, 0, 0.4389], ["C", "3a", 0, 0, 0.6069]], "relaxed_in": "r²SCAN", "starting_structure": "a calculated one from the Alexandria database"}, "ground_state": {"method": "r²SCAN", "program": "our DFT code", "energy_above_hull_meV_per_atom": 17, "magnetic_order": "none"}, "notes_on_the_results": {"notes": ["Within 1.5 eV of the Fermi level the density of states, per eV and atom and averaged over about 0.1 eV, is highest (0.86) at +1.25 eV. Within 1.5 eV of the Fermi level it is lowest (0.21) at −0.35 eV.", "The remaining notes are on the crystal's structure and ground state.", "Another structure of this formula, one from the Materials Project in space group P6_3/mmc, lies 12 meV per atom below the crystal."]}, "run_times": {"this_property": ["Our DFT code, r²SCAN single point with density of states (4 atoms, 13×13×13 k-mesh, 25×25×25 k-mesh for the density of states): 19 s on 16 vCPUs (AMD EPYC)."]}}